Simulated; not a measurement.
{"formula": "BaMoO4", "space_group": "I4_1/a", "property": "the electronic and static permittivities, Born charges and optical vibrations at Γ", "method": {"name": "the dielectric response, starting from the crystal as relaxed in RPBE", "program": "our DFT code", "run_in": "RPBE", "as_run": ["Our DFT code calculated the response to a field and the vibrations at Γ by perturbation theory in RPBE, for the relaxed crystal."], "by_quantity": ["birefringence: RPBE, of the electrons alone, at long wavelengths; in size", "refractive index: RPBE, of the electrons alone, at long wavelengths"], "in_general": "Perturbation theory gives the electronic permittivity and, except in most magnets, the Born charges. Where it can't take the ground state's functional, another stands in. Harmonic vibrations give the ions' part. Against measurements, r²SCAN's electronic permittivity was typically 5% off (HSE06's 2%), at worst 31% high or 66% low, and the top frequency 3%. Across 120 crystals, r²SCAN's static permittivity was typically 4% off below 20, and 21% above. Our DFT code gives the electrons' response and force constants. A repeat uses VASP. Our own scripts take slopes where runs give only forces or Berry phases, impose symmetry and sum rules, find the modes, and apply Gonze and Lee's formulas."}, "notes": ["Our DFT code calculated the response to a field and the vibrations at Γ by perturbation theory in RPBE, for the relaxed crystal."], "values": {"electronic_permittivity": 3.32, "static_permittivity": 12.6, "refractive_index": 1.822, "birefringence": 0.015, "lowest_optical_vibration_at_Γ_in_cm⁻¹": 70, "highest_vibration_at_Γ_without_the_longitudinal_shift_in_cm⁻¹": 864, "highest_vibration_at_Γ_with_the_longitudinal_shift_in_cm⁻¹": 867}, "structure": {"origin_choice": 2, "cell": {"a": 5.742, "c": 13.243}, "sites": [["Ba", "4a", 0, 0.25, 0.125], ["Mo", "4b", 0, 0.25, 0.625], ["O", "16f", 0.1119, 0.0163, 0.7]], "relaxed_in": "RPBE", "starting_structure": "a measured one from the Crystallography Open Database"}, "notes_on_the_results": {"notes": ["Electronic permittivity ε∞, with the ions held: 3.34 in the plane of a and b and 3.28 along c, with a mean of 3.32. Well below the gap and above the vibrations, the mean gives a refractive index of 1.822, and the birefringence is 0.015, with the lower index for a field along c.", "Born charges in e, as means over directions: Ba +3.07, Mo +3.72, O −1.70 (principal values −3.24, −1.06 and −0.79).", "Static permittivity, with the ions free and the cell held: 13.4 in the plane of a and b and 11.2 along c, with a mean of 12.6. Of the 9.32 that the ions add to the mean, 5.58 comes from the vibration at 87 cm⁻¹ (kinetic energy 49% Ba, 29% O and 21% Mo) and 2.22 from that at 89 cm⁻¹ (54% Ba, 30% Mo and 17% O). The polar vibrations' mean frequency, weighted by what each adds and taken over inverse squares, is 94 cm⁻¹.", "Optical vibrations at Γ, without the longitudinal shift, run from 70 to 864 cm⁻¹, and number 33. The lowest one's kinetic energy is 92% Ba, and the highest one's 100% O. With the field that a long polar wave brings, the highest frequency in any direction is 867 cm⁻¹, and that vibration's kinetic energy is 79% O and 21% Mo."]}, "run_times": {"this_calculation": ["Our DFT code, RPBE DFPT Γ-point phonons, permittivity and Born charges with their ground state (12 atoms, 4×4×4 k-mesh): 45 s on 16 vCPUs (Intel Xeon)."]}}